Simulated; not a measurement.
{"formula": "Li3CeBi2Se6", "space_group": "C2/m", "property": "magnetic ground state among collinear orders", "method": {"name": "r²SCAN", "program": "dft", "known_error": "On compounds of Ce, Yb and the actinides in our tests, it told rightly whether a magnet has a net moment or is an antiferromagnet in 29 of 41, and gave moments to 30 of 43 that have no magnetic order. Its competing phases and elements may have used any of our builds. Put on one zero, their energies agreed within 0.13 meV per atom in nine of ten, but about one magnetic run in fifty ended in another state."}, "notes": ["The moments are spins alone, and a site's is that within a sphere whose radius is about 0.4 of its atom's shortest bond.", "r²SCAN leaves the 4f electron of trivalent Ce at the Fermi level, which can make an insulator a metal. A partly filled 4f shell has several states in r²SCAN, and a calculation can end in one that is up to 0.1 eV per atom above the lowest.", "The ground state leaves out spin–orbit coupling, which may narrow or close its gap.", "The moment on Ce is the spin alone, without the orbital moment, which opposes the spin and is usually larger."], "caution": "Some of these results are doubtful; see the notes after them.", "values": {"magnetic_order": "ferromagnetic", "kind_of_order_is_decided_in_this_method": false, "net_moment_μB_per_formula_unit": 1.0, "magnetisation_T": 0.039, "site_moments_μB": {"Ce": 1.02}, "list_of_orders": [{"order": "spins opposed in none of the Ce–Ce pairs at 6.99 Å, half at 7.21 Å and 1/4 at 7.22 Å", "energy_meV_per_magnetic_atom": -0.1}, {"order": "spins opposed in all of the Ce–Ce pairs at 6.99 Å, all at 7.21 Å and half at 7.22 Å", "energy_meV_per_magnetic_atom": -0.1}, {"order": "spins opposed in none of the Ce–Ce pairs at 6.99 Å, all at 7.21 Å and half at 7.22 Å", "energy_meV_per_magnetic_atom": -0.1}, {"order": "spins opposed in all of the Ce–Ce pairs at 6.99 Å, none at 7.21 Å and none at 7.22 Å", "energy_meV_per_magnetic_atom": 0.0}, {"order": "parallel spins", "energy_meV_per_magnetic_atom": 0}]}, "structure": {"cell": {"a": 7.206, "b": 12.516, "c": 6.995, "beta": 109.61}, "sites": [["Li", "2a", 0, 0, 0], ["Li", "4g", 0, 0.3176, 0], ["Ce", "2d", 0, 0.5, 0.5], ["Bi", "4h", 0, 0.165, 0.5], ["Se", "4i", 0.2469, 0, 0.7619], ["Se", "8j", 0.2463, 0.1684, 0.2394]], "relaxed_in": "r²SCAN", "starting_structure": "a calculated one from the Alexandria database"}, "ground_state": {"method": "r²SCAN", "program": "dft", "energy_above_hull_meV_per_atom": 0}, "notes_on_the_results": {"notes": ["By their coarse meshes of k-points, the list's energies can be several meV off.", "The lowest orders that were compared lie within 1 meV per magnetic atom of each other, so in this method the crystal would order only below about 10 K, if at all, unless other pairs of spins couple more strongly.", "The magnetic order is undecided, since the lowest states are too close to rank with confidence. One of them has opposed spins and no net moment, and the values are for another.", "This is the lowest state found from eight collinear starts. The list's distances and energies, per Ce, are from rougher runs with fewer k-points, on the structure relaxed from parallel spins. With the full k-points, and relaxed only where that promised a gain, the best other state lies 0.2 meV per Ce higher. The gap depends on the order: in r²SCAN and on the same k-points, another state, with opposed spins and no net moment, has a gap that is 0.06 eV wider. The list leaves out further states, from 0.0 up.", "Its bands and formation energy have no values with spin–orbit coupling, since the further runs for that didn't find the crystal's gap again, even without the coupling.", "The sizes of their spin moments in μB with the coupling, and in brackets without it, are: Ce 1.01 (1.00), net 0.99 (1.00) per formula unit.", "Beside the open 4f shell of trivalent Ce, the gap in r²SCAN usually opens at the 4f levels, and one of this size was typically a third of HSE06's in our tests."]}}